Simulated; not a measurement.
{"formula": "C10H8Cl3NOS", "space_group": "P-1", "property": "orbital make-up of the electronic states", "method": {"name": "r²SCAN+rVV10, with Löwdin's projections of the states", "program": "our DFT code", "known_error": "In our tests on 61 crystals, our DFT code and VASP agreed within 0.05 eV on a centre and 1 point on a share nine times in ten, but another choice of orbitals often changes a share by 10 to 60% of itself, and typically moves a centre by 0.1 eV, or by 0.3 for an early metal's d and 0.7 for a metal's p."}, "notes": ["Our DFT code projects the states on free atoms' orbitals, made orthogonal by Löwdin's method, and our own script averages over energy, so counts and shares are approximate.", "A shell's centre is the mean energy of the middle 80% of its filled states, over all its element's atoms, and its marks are the means around their 10% and 90% points. Its count includes its share of the bonds, so a formally empty shell has one too.", "Energies are from the valence-band top, and states are counted down to −12 eV. A shell may have gaps between its marks, so its centre is a mean and needn't be a level. Weight in a distant band can pull a mark far out, and the centre too.", "The shares of the highest filled and the lowest empty state are means over any states that are degenerate with them. Those within 0.3 eV can differ, since a flatter band nearby can outweigh that state.", "The remaining notes are on the crystal's structure and ground state.", "In a crystal of molecules, the gap in r²SCAN+rVV10 was typically 35 to 45% narrower than by G₀W₀ in our tests."], "caution": "Some of these results are doubtful; see the notes after them.", "structure": {"cell": {"a": 6.143, "b": 9.407, "c": 10.396, "alpha": 102.57, "beta": 90.68, "gamma": 99.55}, "sites": [["C", "2i", 0.0538, 0.1377, 0.4267], ["C", "2i", 0.028, 0.0979, 0.8209], ["C", "2i", 0.059, 0.2806, 0.5272], ["C", "2i", 0.0722, 0.2406, 0.8987], ["C", "2i", 0.1886, 0.0457, 0.7388], ["C", "2i", 0.2767, 0.3294, 0.8979], ["C", "2i", 0.299, 0.8061, 0.6275], ["C", "2i", 0.3154, 0.72, 0.7381], ["C", "2i", 0.3946, 0.1336, 0.7376], ["C", "2i", 0.438, 0.2746, 0.8183], ["H", "2i", 0.0541, 0.7189, 0.0387], ["H", "2i", 0.1301, 0.9718, 0.177], ["H", "2i", 0.1102, 0.2654, 0.6233], ["H", "2i", 0.1773, 0.3685, 0.5007], ["H", "2i", 0.31, 0.4408, 0.9588], ["H", "2i", 0.4016, 0.6576, 0.1837], ["H", "2i", 0.4655, 0.8656, 0.6206], ["H", "2i", 0.52, 0.0947, 0.6733], ["O", "2i", 0.2034, 0.0661, 0.4186], ["N", "2i", 0.1381, 0.9031, 0.6519], ["S", "2i", 0.2174, 0.679, 0.4693], ["Cl", "2i", 0.0526, 0.6203, 0.7627], ["Cl", "2i", 0.4205, 0.843, 0.8901], ["Cl", "2i", 0.496, 0.4047, 0.3098]], "relaxed_in": "r²SCAN+rVV10", "starting_structure": "a measured one from the Crystallography Open Database"}, "values": {"filled_shells": {"C 2p": {"electrons_per_atom": 2.7, "centre_eV": -5.04, "lower_mark_eV": -9.4, "upper_mark_eV": -1.0}, "H 1s": {"electrons_per_atom": 0.7, "centre_eV": -5.6, "lower_mark_eV": -9.6, "upper_mark_eV": -2.8}, "O 2p": {"electrons_per_atom": 4.6, "centre_eV": -3.3, "lower_mark_eV": -6.7, "upper_mark_eV": -0.7}, "N 2p": {"electrons_per_atom": 3.4, "centre_eV": -5.64, "lower_mark_eV": -10.6, "upper_mark_eV": -0.6}, "S 3p": {"electrons_per_atom": 4.0, "centre_eV": -2.22, "lower_mark_eV": -6.0, "upper_mark_eV": -0.1}, "Cl 3p": {"electrons_per_atom": 5.0, "centre_eV": -3.32, "lower_mark_eV": -7.1, "upper_mark_eV": -1.9}}, "shares_within_0.3_eV_of_the_valence_band_top_percent": {"S 3p": 38, "C 2p": 35, "N 2p": 10, "O 2p": 7, "Cl 3p": 4, "H 1s": 3, "the rest": 2}, "shares_within_0.3_eV_of_the_conduction_band_bottom_percent": {"Cl 3p": 37, "C 2p": 21, "S 3p": 2, "O 2p": 1, "H 1s": 1, "the rest": 38}, "shares_of_the_highest_filled_state_percent": {"C 2p": 40, "S 3p": 35, "N 2p": 8, "Cl 3p": 7, "H 1s": 5, "O 2p": 2, "the rest": 3}, "shares_of_the_lowest_empty_state_percent": {"Cl 3p": 38, "C 2p": 19, "S 3p": 2, "O 2p": 1, "H 1s": 1, "the rest": 40}}, "ground_state": {"method": "r²SCAN+rVV10", "program": "our DFT code", "energy_above_hull_meV_per_atom": 295, "magnetic_order": "none"}, "notes_on_the_results": {"notes": ["What a shell has below the lowest energy that is counted, as in the 2s bands of N, O and F, is left out, so its count can be short. That limit may run through a band here, so the marks and centres of N 2p may depend on it.", "The rest of the states lies in shells that aren't named, such as most elements' outer s, or in no orbital, as between the atoms. At the lowest empty state it is so large that the named shells are a poor description.", "The remaining notes are on the crystal's structure and ground state.", "Its volume ends 7% smaller than in the measured structure from which it began. The calculation leaves out thermal and zero-point expansion."]}, "run_times": {"this_property": ["Our DFT code, r²SCAN+rVV10 single point with density of states (48 atoms, 36 k-points, 324-point k-mesh for the density of states): 2.5 min on 16 vCPUs (Intel Xeon)."]}}